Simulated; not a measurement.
{"formula": "Cr8Fe", "space_group": "I4/mmm", "property": "magnetic ground state among collinear orders", "method": {"name": "r²SCAN", "program": "dft", "known_error": "On metals of V to Ni other than oxides and halides in our tests, it told rightly whether a magnet has a net moment or is an antiferromagnet in 82 of 96, made strong magnets' net moments 14% too large on average, and gave moments to 13 of 22 that have no magnetic order. Its competing phases and elements may have used any of our builds. Put on one zero, their energies agreed within 0.13 meV per atom in nine of ten, but about one magnetic run in fifty ended in another state."}, "notes": ["The moments are spins alone, and a site's is that within a sphere whose radius is about 0.4 of its atom's shortest bond.", "A label such as Cr1 counts that element's sites, in the structure's order.", "r²SCAN puts the magnetic metals Cr, Fe and Co too low in energy beside many of their compounds, so one that has been made can seem unstable, most of all where that element is among its competing phases.", "Plain r²SCAN's moments in the antiferromagnetic metals that we tested were about right where the measured ones are large, but 1 to 2 μB too high where those are about 2 μB or less. Plain r²SCAN also gives moments, small or large, to many metals that have no magnetic order."], "caution": "Some of these results are doubtful; see the notes after them.", "structure": {"cell": {"a": 8.792, "c": 2.95}, "sites": [["Cr", "8h", 0.3348, 0.3348, 0], ["Cr", "8i", 0.3307, 0, 0], ["Fe", "2a", 0, 0, 0]], "relaxed_in": "r²SCAN", "starting_structure": "a calculated one from the Alexandria database"}, "values": {"magnetic_order": "antiferromagnetic", "kind_of_order_is_decided_in_this_method": true, "net_moment_μB_per_formula_unit": 0.0, "site_moments_μB": {"Cr1": [2.43, -2.43], "Cr2": [2.46, -2.46], "Fe": [0.48, -0.48]}, "list_of_orders": [{"order": "the ground state's order (spins opposed in all of the Cr1–Fe pairs at 2.53 Å, all of the Cr1–Cr2 pairs at 2.53 Å and all of the Cr2–Cr2 pairs at 2.57 Å)", "energy_meV_per_magnetic_atom": -362}, {"order": "spins opposed in all of the Cr1–Fe pairs at 2.53 Å, all of the Cr1–Cr2 pairs at 2.53 Å and none of the Cr2–Cr2 pairs at 2.57 Å (1.5 μB on Cr and 2.9 μB on Fe)", "energy_meV_per_magnetic_atom": -2.4}, {"order": "parallel spins on Fe with Cr2 opposed (0.7 μB on Cr and 2.4 μB on Fe)", "energy_meV_per_magnetic_atom": 0}]}, "ground_state": {"method": "r²SCAN", "program": "dft", "energy_above_hull_meV_per_atom": 96}, "notes_on_the_results": {"notes": ["By their coarse meshes of k-points, the list's energies can be several meV off.", "Spins are opposed in all of the Cr1–Cr2 pairs at 2.53 Å and in all of the Cr2–Cr2 pairs at 2.57 Å. The spins form alternating (001) layers, 1.5 Å apart.", "This is the lowest state found from 70 collinear starts. The list's distances and energies, per Cr, are from rougher runs with fewer k-points, on one structure close to the final one. With the two compared states relaxed and with the full k-points, this state lies 239 meV per Cr below parallel spins. The list leaves out further states, from −335 up."]}}